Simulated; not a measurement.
{"formula": "MgFe2Cr3O8", "space_group": "Cm", "property": "band gap and magnetic moments under pressure", "method": {"name": "r²SCAN+U (U = 2.5 eV on Fe and 1 eV on Cr), from cells of slightly less and more volume with the shape and atoms relaxed, at 0 K", "program": "dft", "known_error": "In our tests of r²SCAN on nine mostly stiff crystals without moments, the gap's dE/d ln V was on average 1.0 eV from the measured one and its dE/dP 7 meV per GPa, though a soft crystal's error per GPa can be many times that, and those tests say nothing of a magnet's slopes."}, "notes": ["The remaining notes are on the crystal's structure and ground state.", "In our tests on oxides, the gap in r²SCAN with a U missed measured ones by 0.5 eV on average, and was about as often too wide as too narrow.", "r²SCAN+U can choose the wrong magnetic order, or give one to a crystal that really has none.", "With a U, an order of the d orbitals can distort a crystal far more than it really does."], "structure": {"cell": {"a": 10.271, "b": 5.931, "c": 5.913, "beta": 124.68}, "sites": [["Mg", "2a", 0, 0, 0], ["Fe", "2a", 0.2482, 0, 0.7503], ["Fe", "2a", 0.6233, 0, 0.8718], ["Cr", "2a", 0.6258, 0, 0.3717], ["Cr", "4b", 0.3744, 0.2502, 0.3729], ["O", "2a", 0.3856, 0, 0.6098], ["O", "2a", 0.3884, 0, 0.1606], ["O", "2a", 0.8641, 0, 0.1363], ["O", "2a", 0.8636, 0, 0.5903], ["O", "4b", 0.1105, 0.2721, 0.6047], ["O", "4b", 0.137, 0.2692, 0.1375]], "relaxed_in": "r²SCAN+U (U = 2.5 eV on Fe and 1 eV on Cr)", "starting_structure": "a calculated one from the Materials Project"}, "values": {"gap_slope_with_pressure_meV_per_GPa": -10.4, "gap_slope_with_log_volume_eV": 1.94, "least_direct_gap_slope_with_log_volume_eV": 1.69, "log_moment_slope_with_log_volume": 0.17, "hydrostatic_bulk_modulus_GPa": 186}, "ground_state": {"method": "r²SCAN+U", "program": "dft", "energy_above_hull_meV_per_atom": 11, "band_gap_eV": 1.5, "magnetic_order": "antiferromagnetic"}, "notes_on_the_results": {"notes": ["With 2% less and more volume (steps of 0.02 in ln V), and the shape and atoms relaxed, in the same magnetic order, the pressure changes by +3.88 and −3.57 GPa, which is a bulk modulus of 186 GPa. Each 1% of volume changes a by 0.35%, b by 0.33% and c by 0.35%, and the angles too.", "The r²SCAN+U gap changes by −38 meV when squeezed and by +40 meV when stretched, so dE/d ln V is 1.94 eV and dE/dP is −10.4 meV per GPa.", "The least direct gap changes by −33 meV when squeezed and by +35 meV when stretched, so its dE/d ln V is 1.69 eV and its dE/dP is −9.1 meV per GPa.", "The integral of the spin density's size, which is 1.25 μB per atom, changes by −0.34% when squeezed and by +0.33% when stretched, so d ln m/d ln V is 0.17.", "The remaining notes are on the crystal's structure and ground state.", "The crystal's structure is within 0.1 Å of space group R3m.", "The crystal's relaxation began in space group R3m with 14 atoms in the primitive cell, and didn't keep that symmetry."]}, "run_times": {"this_property": ["r²SCAN+U relaxation in a fixed cell, 7 runs (28 atoms, 147 k-points, spin-polarised): from 47 s (2 steps) to 1.9 min (4 steps) on 16 vCPUs (AMD EPYC), summing to 10 min.", "r²SCAN+U single point with band energies, 3 runs (28 atoms, 147 k-points, bands at 41 k-points, spin-polarised): 44 to 50 s each on 16 vCPUs (AMD EPYC), summing to 2.4 min.", "Together these used 3.3 vCPU-hours."]}}